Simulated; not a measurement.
{"formula": "Sc5RhIn4", "space_group": "P4/mmm", "property": "magnetic ground state among collinear orders", "method": {"name": "r²SCAN", "program": "dft", "known_error": "On metals with no moment on V to Ni or in an f shell in our tests, it told rightly whether a magnet has a net moment or is an antiferromagnet in 4 of 7, gave moments to 7 of 18 that have no magnetic order, and made weak magnets' moments several times too large. Its competing phases and elements may have used any of our builds. Put on one zero, their energies agreed within 0.13 meV per atom in nine of ten, but about one magnetic run in fifty ended in another state."}, "notes": ["The moments are spins alone, and a site's is that within a sphere whose radius is about 0.4 of its atom's shortest bond.", "A label such as Sc1 counts that element's sites, in the structure's order.", "The polarisation is averaged over about 0.1 eV.", "r²SCAN can give a metal moments that are too large, or that the real one lacks, and can choose the wrong order."], "caution": "Some of these results are doubtful; see the notes after them.", "structure": {"cell": {"a": 3.189, "c": 20.842}, "sites": [["Sc", "1a", 0, 0, 0], ["Sc", "2g", 0, 0, 0.21], ["Sc", "2g", 0, 0, 0.422], ["Rh", "1d", 0.5, 0.5, 0.5], ["In", "2h", 0.5, 0.5, 0.1049], ["In", "2h", 0.5, 0.5, 0.314]], "relaxed_in": "r²SCAN", "starting_structure": "a calculated one from the Alexandria database"}, "values": {"magnetic_order": "ferrimagnetic", "kind_of_order_is_decided_in_this_method": false, "net_moment_μB_per_formula_unit": 0.47, "magnetisation_T": 0.026, "site_moments_μB": {"Sc1": -0.4, "Sc2": 0.39}, "spin_polarisation_at_fermi_level_percent": 10, "list_of_orders": [{"order": "spins opposed in none of the Sc1–Sc1 pairs at 3.20 Å, all of the Sc1–Sc2 pairs at 4.36 Å and all of the Sc2–Sc2 pairs at 12.03 Å", "energy_meV_per_magnetic_atom": -3.6}, {"order": "the ground state's order (spins opposed in none of the Sc1–Sc1 pairs at 3.20 Å, all of the Sc1–Sc2 pairs at 4.36 Å and none of the Sc2–Sc2 pairs at 12.03 Å)", "energy_meV_per_magnetic_atom": -3.0}, {"order": "spins opposed in none of the Sc1–Sc1 pairs at 3.20 Å, half of the Sc1–Sc2 pairs at 4.36 Å and all of the Sc2–Sc2 pairs at 12.03 Å", "energy_meV_per_magnetic_atom": -1.2}, {"order": "parallel spins", "energy_meV_per_magnetic_atom": 0}]}, "ground_state": {"method": "r²SCAN", "program": "dft", "energy_above_hull_meV_per_atom": 13}, "notes_on_the_results": {"notes": ["By their coarse meshes of k-points, the list's energies can be several meV off.", "The magnetic order is undecided, since the lowest states are too close to rank with confidence. One of them has opposed spins and no net moment, and the values are for another. Spins are parallel out to 3.19 Å, and opposed in all of the Sc1–Sc2 pairs at 4.38 Å and in none of the Sc1–Sc1 pairs at 4.51 Å.", "This is the lowest state found from 15 collinear starts. The list's distances and energies, per magnetic atom, are from rougher runs with fewer k-points, on the structure relaxed from parallel spins. With the two compared states relaxed and with the full k-points, this state lies 3.4 meV per magnetic atom below parallel spins. The order that is lowest in the list ends 0.3 meV per magnetic atom above this one. The list leaves out further states, from −0.5 up. The atoms that count as magnetic here are 3/5 of the Sc."]}}